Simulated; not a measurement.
{"formula": "K5O2Cl2", "space_group": "C2/m", "property": "magnetic ground state among collinear orders", "method": {"name": "r²SCAN+rVV10", "program": "dft", "known_error": "On oxides and halides that come out as metals without a U in our tests, it told rightly whether a magnet has a net moment or is an antiferromagnet in 25 of 44, and gave moments to 32 of 38 that have no magnetic order. Its competing phases and elements may have used any of our builds. Put on one zero, their energies agreed within 0.13 meV per atom in nine of ten, but about one magnetic run in fifty ended in another state."}, "notes": ["The moments are spins alone, and a site's is that within a sphere whose radius is about 0.4 of its atom's shortest bond.", "Without a U, r²SCAN+rVV10 can turn an insulating oxide or halide with moments into a metal.", "r²SCAN+rVV10 can give a metal moments that are too large, or that the real one lacks, and can choose the wrong order."], "caution": "Some of these results are doubtful; see the notes after them.", "structure": {"cell": {"a": 14.158, "b": 5.015, "c": 8.129, "beta": 124.88}, "sites": [["K", "2a", 0, 0, 0], ["K", "4i", 0.117, 0, 0.7348], ["K", "4i", 0.3511, 0, 0.6103], ["O", "4i", 0.1148, 0, 0.4083], ["Cl", "4i", 0.3775, 0, 0.0364]], "relaxed_in": "r²SCAN+rVV10", "starting_structure": "a calculated one from the Alexandria database"}, "values": {"magnetic_order": "ferromagnetic", "kind_of_order_is_decided_in_this_method": false, "net_moment_μB_per_formula_unit": 1.0, "magnetisation_T": 0.049, "site_moments_μB": {"O": 0.49}, "spin_polarisation_at_fermi_level_percent": -100, "whole_band_gap_of_the_insulating_spin_eV": 3.26, "list_of_orders": [{"order": "parallel spins", "energy_meV_per_magnetic_atom": 0}, {"order": "spins opposed in none of the O–O pairs at 4.08 Å, none at 4.28 Å and all at 5.47 Å", "energy_meV_per_magnetic_atom": 0.1}, {"order": "spins opposed in all of the O–O pairs at 4.08 Å, none at 4.28 Å and all at 5.47 Å", "energy_meV_per_magnetic_atom": 0.4}, {"order": "spins opposed in none of the O–O pairs at 4.08 Å, all at 4.28 Å and all at 5.47 Å", "energy_meV_per_magnetic_atom": 0.5}]}, "ground_state": {"method": "r²SCAN+rVV10", "program": "dft", "energy_above_hull_meV_per_atom": 88}, "notes_on_the_results": {"notes": ["By their coarse meshes of k-points, the list's energies can be several meV off.", "The polarisation is averaged over about 0.1 eV, and is negative since it favours the minority spin.", "The magnetic order is undecided, since the lowest states are too close to rank with confidence. One of them has opposed spins and no net moment, and the values are for another.", "This is the lowest state found from 14 collinear starts. The list's distances and energies, per O, are from rougher runs with fewer k-points, on the structure relaxed from parallel spins. With the full k-points, and relaxed only where that promised a gain, the best other state lies within 0.1 meV per O of it. The list leaves out further states, from +0.5 up.", "It is a half-metal, with its gap in the majority spin."]}}